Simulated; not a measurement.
{"formula": "C16H30CrO4P2", "space_group": "P-1", "property": "spin–orbit splittings at the band edges", "method": {"name": "r²SCAN with spin–orbit coupling", "program": "dft", "known_error": "In our tests on 11 semiconductors with no atom heavier than tellurium, r²SCAN's split-off energies were typically 5% under the measured ones (in Carrier and Wei, arXiv:cond-mat/0403409), while its gaps are usually too narrow, and its spin splittings have had only one test against measurement (Sakano et al., arXiv:1205.3005)."}, "notes": ["The bands, and so the gap, were made self-consistent with spin–orbit coupling, with no atom moved.", "The crystal has an inversion, which with time reversal keeps every level twofold, so no band's spins are split.", "Coordinates of k are in the reciprocal axes of the conventional cell.", "The remaining notes are on the crystal's structure and ground state.", "In a crystal of molecules, the gap in r²SCAN+rVV10 was typically 35 to 45% narrower than by G₀W₀ in our tests."], "values": {"r²SCAN_gap_without_the_coupling_eV": 3.52, "r²SCAN_gap_with_the_coupling_eV": 3.51, "valence_top_at": "zone-boundary point k = (0, 0, 0.5)", "conduction_bottom_at": "zone-boundary point k = (0, 0, 0.5)", "valence_spin_splitting_meV": 0, "valence_spin_splitting_coefficient_α_eV_Å": 0, "conduction_spin_splitting_meV": 0, "conduction_spin_splitting_coefficient_α_eV_Å": 0}, "structure": {"cell": {"a": 7.323, "b": 7.515, "c": 9.07, "alpha": 108.55, "beta": 96.24, "gamma": 91.55}, "sites": [["Cr", "1a", 0, 0, 0], ["H", "2i", 0.0139, 0.2243, 0.4014], ["H", "2i", 0.0844, 0.7525, 0.2812], ["H", "2i", 0.1063, 0.404, 0.3436], ["H", "2i", 0.122, 0.9456, 0.4568], ["H", "2i", 0.2174, 0.4611, 0.6245], ["H", "2i", 0.2619, 0.7549, 0.4307], ["H", "2i", 0.3032, 0.237, 0.583], ["H", "2i", 0.3024, 0.39, 0.0479], ["H", "2i", 0.3502, 0.5167, 0.2488], ["H", "2i", 0.3859, 0.8342, 0.2049], ["H", "2i", 0.4069, 0.4077, 0.5175], ["H", "2i", 0.4412, 0.0106, 0.3861], ["H", "2i", 0.4948, 0.1304, 0.0913], ["H", "2i", 0.4697, 0.527, 0.869], ["H", "2i", 0.4648, 0.7445, 0.7082], ["C", "2i", 0.081, 0.7576, 0.9533], ["C", "2i", 0.1436, 0.2851, 0.3832], ["C", "2i", 0.1548, 0.0492, 0.8663], ["C", "2i", 0.1901, 0.8423, 0.3699], ["C", "2i", 0.2752, 0.3506, 0.5348], ["C", "2i", 0.3259, 0.9377, 0.2984], ["C", "2i", 0.4022, 0.4125, 0.1514], ["C", "2i", 0.4353, 0.2306, 0.1872], ["P", "2i", 0.2251, 0.1106, 0.2138], ["O", "2i", 0.1311, 0.6067, 0.9212], ["O", "2i", 0.251, 0.0768, 0.7815]], "relaxed_in": "r²SCAN+rVV10", "starting_structure": "a measured one from the Crystallography Open Database"}, "ground_state": {"method": "r²SCAN+rVV10", "program": "dft", "energy_above_hull_meV_per_atom": 162, "magnetic_order": "none"}, "notes_on_the_results": {"notes": ["Without the coupling, neither edge is a threefold level that lies clear of the other bands, so no split-off energy is given.", "The remaining notes are on the crystal's structure and ground state.", "Its volume ends 6% smaller than in the measured structure from which it began. The calculation leaves out thermal and zero-point expansion."]}, "run_times": {"this_property": ["r²SCAN single point, 2 runs (53 atoms): 7 s (24 k-points) and 10 s (96 k-points) on 16 vCPUs (AMD EPYC).", "r²SCAN single point with band energies, 2 runs (53 atoms, 24 k-points): 7 s (bands at 7 k-points) and 16 s (bands at 106 k-points) on 16 vCPUs.", "r²SCAN+SOC single point with band energies (53 atoms, 24 k-points, with a search for the band edges over many further k-points): 23 s on 16 vCPUs (Intel Xeon).", "Together these used 17 vCPU-minutes."]}}